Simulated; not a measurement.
{"subject": "A step of wet etching: the Ga–N bond of Ga(OH)₂(H₂O)–NH₂, attacked in water by HBr, with 3 further water molecules", "context": "The cluster is a free molecule that stands for one site of GaN, with no lattice to hold it. A metal starts with at most four neighbours here, fewer than it has in many solids, and so may react far more easily than its film. Its levels include its uptake of water, which is taken to be fast, so they aren't like for like with a nonmetal's. It can take up only the case's own few waters, which it shares with any second metal, so it may still have too few. The etchant is met in hydrobromic acid. Clusters and etchants are crossed systematically, so this needn't be a workable etch, and one step's rate isn't a film's etch rate.", "cluster_smiles": "[OH][Ga:1]([OH])(<-[OH2])[NH2:2]", "etchant_smiles": "[BrH:3]", "numbered_atoms": "1 is the centre, 2 leaves it, and 3 or an atom like it attacks. Protons on N, O, S and halogens are free to move, so the names are of the starting forms.", "total_charge": 0, "method": {"search": "A learned potential (OrbMol-v2), with a correction for the solvent that we fitted to DFT, searched at random for the complexes, intermediates and saddles, with protons passing directly or by way of the other molecules. It kept only paths on which the named etchant breaks the named bond, though a water may bind the centre too, and which leave the cluster's other bonds whole. So an attack by another of the molecules, on another bond or on a capping group may be faster. Most of that search ran on a quicker network that we taught to copy the potential, which then refined the lowest. A second search tried more of the waters on each metal, and other ways of sharing them and their protons, at the minima and saddles of the likelier paths, and a third did so again at those that then seemed to decide the barrier. DFT converged those that seemed clearly lower, and ωB97M-V chose among them. B3LYP-D4 binds each of a metal's ligands about 10 kJ/mol more weakly than ωB97M-V. That, and its liking for H₃O⁺, were then allowed for in choosing those forms, the paths and the side wells. All structures are closed shells, so no path by way of radicals, or of the solid's own electrons and holes, was searched.", "structures_and_vibrations": "B3LYP-D4 in PySCF, in a C-PCM continuum of water with SMD's radii (but at least 2 Å for metals), then converged the lowest candidates, followed each saddle downhill to both its ends by relaxations in short steps, and gave the vibrations, by differences of its forces. Its basis is def2-SVP on H to F, and def2-TZVP on heavier atoms without the main groups' f functions, with diffuse functions on N, chalcogens and halogens. Every structure, vibration and energy here is from DFT or beyond. ", "energies": "Final energies are single points by PySCF, in the def2-TZVPD basis with density fitting, in SMD's continuum of water at 25 °C, with SMD18's radii for Br and I and at least 2 Å for each metal. Elements past Kr have def2's scalar-relativistic core potentials, and there is no other relativity, no spin–orbit coupling and no counterpoise correction. The second continuum is C-PCM, with 1.2 times the van der Waals radii (1.32 Å for H, and at least 2.4 Å for metals) and no surface tensions. The values in a vacuum are on the same structures. There most ions with two or more negative charges don't bind their last electrons, which only the basis holds in. CCSD(T) is a composite estimate of its basis limit in a vacuum, with ωB97M-V's solvation energy added: Hartree–Fock in quadruple zeta, MP2's correlation extrapolated from triple and quadruple zeta (both by PySCF), and Psi4's DLPNO-CCSD(T) less its local MP2 in triple zeta, with its normal cut-offs, but for a tight one on pairs and looser ones on triples. The bases are jun-cc-pV(n+d)Z for H, B to F and Al to Cl, cc-pwCVnZ for the d block, and aug-cc-pwCVnZ less its highest diffuse shell for the heavier p block, with core potentials from Cu on. The d block's outer cores and the heavier p block's d shells are correlated, and other cores are frozen. On 14 small reactions of ours, the local approximation was 0.014 eV (0.6% of their mean size) from canonical CCSD(T) on average, and at most 0.04 eV (3%), and bound every complex a little too weakly.", "charges_and_bond_orders": "Charges, Wiberg's bond orders (both in intrinsic atomic orbitals) and frontier levels are ωB97M-V's in SMD. Atoms are numbered by their lines in that point's own structure, and angles are in degrees.", "free_energies": "A free energy adds to each method's energy the zero-point and thermal terms of a rigid rotor and harmonic oscillator, with Grimme's free-rotor entropy for soft modes, at 1 mol/L. Each state is the lowest arrangement that was found for it, with no symmetry number or entropy of conformers, so values are for one bond. Changes of conformer and of hydrogen bonds, the moves of protons away from an intermediate's centre or within the reactants' and products' complexes, and a metal's uptake of water are all taken to be fast.", "barriers_and_rates": "The barrier is the largest rise in free energy along the path, from the separate reactants, their complex, or any intermediate that is reached before that rise's top. B3LYP-D4, with estimated thermal terms, judges which minima off the path are so reached. But where such a minimum seemed deep enough to raise the barrier, and its way in lay within about 30 kJ/mol of that top, ωB97M-V at 25 °C settles it for all methods. Every method's barrier is along the path that is lowest by ωB97M-V, which needn't be its own lowest. Rates are Eyring's, with no tunnelling or recrossing. The continuum is that of pure water at 25 °C at every temperature, which is a rough stand-in for a hot or concentrated bath, and its own entropy is counted in the energy. Bringing molecules together costs a gas's entropy here, so a barrier from the separate reactants probably grows too fast with temperature, by roughly 15 kJ/mol in 100 K, and these rates give no reliable activation energy."}, "known_errors": "These calculations missed their check against measurements, in every method. On 31 measured rates of molecules in water, ωB97M-V's barriers are 13 kJ/mol (17%) off on average, which is over a hundredfold in rate. It orders 49 of 53 clearly different pairs of molecules' rates rightly, but its differences are about as far off as the measured ones are large. Against 19 etch rates of Si, Ge and their compounds, each taken as one site's barrier, it's 27 kJ/mol (30%) off, and orders only 16 of 21 clear pairs rightly, so it doesn't predict selectivities. Its 22 activation energies are 30 kJ/mol (51%) too low on average. No molecule tested an oxidation, fluoride's attack on Si, or any bond of Si or Ge but Si–O, and nothing tested HfO₂, ZrO₂, a low-k film or any III–V compound but AlN. For metals, ωB97M-V's barriers are 15 kJ/mol (29%) too low on average for eight exchanges on dissolved Al and Ga. Against nine etch rates of metals' oxides they are 44 (54%) too low, and order only 8 of 14 clear pairs rightly. In our own tests, three new searches in place of the one, with an earlier and less thorough way of following them up, moved 102 barriers by 4 kJ/mol (6%) on average, 13 of them by over 10, and by at most 26. Converging and vibrating the structures again in a triple-zeta basis on every atom moved 21 smaller cases' barriers by 1.2 kJ/mol (1.4%) on average, and by at most 4. The forces leave out the grid's response. Adding it, on a finer grid, moved 34 structures' free energies by 0.3 kJ/mol on average (0.4% of a typical barrier), and by at most 3.", "separate_reactants": {"about": "The zero of every level is the cluster alone at 1 mol/L, and the etchant together with its waters at 1 mol/L, each in the continuum. That leaves out the coming together of Br⁻ and H₃O⁺ from a dilute bath, whose free energy is +25 kJ/mol by ωB97M-V at 1 mol/L, from three waters round each. The cluster's form has NH₃(Ga) and OH(Ga) in place of the named form's NH₂(Ga) and OH₂(Ga), since none was found that is clearly lower by ωB97M-V. Its metal has taken up no more water there, so the other levels include any that it then binds.", "cluster": {"centre": "Ga2", "centre's_charge": 1.38, "centre's_neighbours": [{"atoms": "Ga2–N1", "group": "NH₃, which leaves", "length_ang": 2.02, "bond_order": 0.44, "charge": -0.79, "hydrogen_bonds_accepted": 0}, {"atoms": "Ga2–O3", "group": "OH", "length_ang": 1.849, "bond_order": 0.68, "charge": -0.95, "hydrogen_bonds_accepted": 0, "angle_from_the_leaving_atom": 108}, {"atoms": "Ga2–O4", "group": "OH", "length_ang": 1.847, "bond_order": 0.69, "charge": -0.95, "hydrogen_bonds_accepted": 0, "angle_from_the_leaving_atom": 100}, {"atoms": "Ga2–O5", "group": "OH", "length_ang": 1.847, "bond_order": 0.68, "charge": -0.95, "hydrogen_bonds_accepted": 0, "angle_from_the_leaving_atom": 107}], "highest_filled_eV": -10.715, "lowest_empty_eV": 0.479}, "etchant_with_its_waters": {"molecules": "Br⁻ + H₃O⁺ + 2 H₂O", "highest_filled_eV": -9.061}}, "mechanism": "binding first: the metal takes a new group, beside its waters or in place of one, and the bond breaks afterwards", "lowest_path_found": [{"point": "the reactants' complex", "molecules": "GaH₇NO₃⁺ + Br⁻ + 3 H₂O", "free_energy_at_25_C_kJ_per_mol": {"ωB97M-V": -17.9, "PBE0-D3(BJ)": -22.3, "r²SCAN-D4": -18.5, "LC-ωPBE-D3(BJ)": -16.7, "ωB97M-V in C-PCM": -25.0}, "energy_without_thermal_terms_by_ωB97M-V_kJ_per_mol": -82.3, "centre": "Ga2", "centre's_charge": 1.41, "centre's_neighbours": [{"atoms": "Ga2–N5", "group": "NH₃, which leaves", "length_ang": 1.984, "bond_order": 0.49, "charge": -0.79, "hydrogen_bonds_accepted": 0}, {"atoms": "Ga2–O1", "group": "OH", "length_ang": 1.826, "bond_order": 0.74, "charge": -0.92, "hydrogen_bonds_accepted": 0, "angle_from_the_leaving_atom": 113}, {"atoms": "Ga2–O3", "group": "OH", "length_ang": 1.838, "bond_order": 0.68, "charge": -0.89, "hydrogen_bonds_accepted": 1, "angle_from_the_leaving_atom": 104}, {"atoms": "Ga2–O4", "group": "OH₂", "length_ang": 1.926, "bond_order": 0.48, "charge": -0.72, "hydrogen_bonds_accepted": 0, "angle_from_the_leaving_atom": 104}]}, {"point": "saddle 1", "what": "Between the two ends of its descents, Ga2–Br6 forms.", "unstable_mode_per_cm": "54i", "that_mode_mostly_changes": ["Ga2–Br6"], "free_energy_at_25_C_kJ_per_mol": {"ωB97M-V": -13.9, "PBE0-D3(BJ)": -12.5, "r²SCAN-D4": -13.5, "LC-ωPBE-D3(BJ)": -8.9, "ωB97M-V in C-PCM": -27.1}, "energy_without_thermal_terms_by_ωB97M-V_kJ_per_mol": -77.9, "centre": "Ga2", "centre's_charge": 1.27, "centre's_neighbours": [{"atoms": "Ga2–N5", "group": "NH₃, which leaves", "length_ang": 2.03, "bond_order": 0.45, "charge": -0.77, "hydrogen_bonds_accepted": 0}, {"atoms": "Ga2–O1", "group": "OH", "length_ang": 1.849, "bond_order": 0.65, "charge": -0.89, "hydrogen_bonds_accepted": 1, "angle_from_the_leaving_atom": 96}, {"atoms": "Ga2–O3", "group": "OH₂", "length_ang": 1.943, "bond_order": 0.46, "charge": -0.72, "hydrogen_bonds_accepted": 0, "angle_from_the_leaving_atom": 93}, {"atoms": "Ga2–O4", "group": "OH", "length_ang": 1.833, "bond_order": 0.72, "charge": -0.93, "hydrogen_bonds_accepted": 0, "angle_from_the_leaving_atom": 98}, {"atoms": "Ga2–Br6", "group": "Br", "length_ang": 3.043, "bond_order": 0.32, "charge": -0.68, "hydrogen_bonds_accepted": 1, "angle_from_the_leaving_atom": 177}], "other_imaginary_modes_counted_as_real_per_cm": ["19i"]}, {"point": "intermediate 1", "what": "an intermediate with the bond whole, and a new group other than water on the metal", "molecules": "GaH₅NO₂Br + 4 H₂O", "free_energy_at_25_C_kJ_per_mol": {"ωB97M-V": -25.9, "PBE0-D3(BJ)": -28.4, "r²SCAN-D4": -23.5, "LC-ωPBE-D3(BJ)": -23.9, "ωB97M-V in C-PCM": -34.1}, "energy_without_thermal_terms_by_ωB97M-V_kJ_per_mol": -90.2, "centre": "Ga2", "centre's_charge": 1.17, "centre's_neighbours": [{"atoms": "Ga2–N5", "group": "NH₃, which leaves", "length_ang": 1.993, "bond_order": 0.48, "charge": -0.79, "hydrogen_bonds_accepted": 0}, {"atoms": "Ga2–O1", "group": "OH", "length_ang": 1.852, "bond_order": 0.64, "charge": -0.85, "hydrogen_bonds_accepted": 2, "angle_from_the_leaving_atom": 106}, {"atoms": "Ga2–O3", "group": "OH", "length_ang": 1.845, "bond_order": 0.66, "charge": -0.89, "hydrogen_bonds_accepted": 1, "angle_from_the_leaving_atom": 108}, {"atoms": "Ga2–Br6", "group": "Br", "length_ang": 2.369, "bond_order": 0.89, "charge": -0.38, "hydrogen_bonds_accepted": 0, "angle_from_the_leaving_atom": 107}]}, {"point": "saddle 2", "what": "Between the two ends of its descents, Ga2–N5 breaks.", "unstable_mode_per_cm": "144i", "that_mode_mostly_changes": ["Ga2–N5"], "free_energy_at_25_C_kJ_per_mol": {"ωB97M-V": 13.7, "PBE0-D3(BJ)": 14.1, "r²SCAN-D4": 13.2, "LC-ωPBE-D3(BJ)": 19.9, "ωB97M-V in C-PCM": 0.2}, "energy_without_thermal_terms_by_ωB97M-V_kJ_per_mol": -42.9, "centre": "Ga2", "centre's_charge": 1.14, "centre's_neighbours": [{"atoms": "Ga2–N5", "group": "NH₃, which leaves", "length_ang": 3.027, "bond_order": 0.1, "charge": -0.84, "hydrogen_bonds_accepted": 1}, {"atoms": "Ga2–O1", "group": "OH", "length_ang": 1.847, "bond_order": 0.65, "charge": -0.88, "hydrogen_bonds_accepted": 1, "angle_from_the_leaving_atom": 84}, {"atoms": "Ga2–O3", "group": "OH", "length_ang": 1.842, "bond_order": 0.65, "charge": -0.89, "hydrogen_bonds_accepted": 1, "angle_from_the_leaving_atom": 70}, {"atoms": "Ga2–O4", "group": "OH₂", "length_ang": 1.966, "bond_order": 0.44, "charge": -0.71, "hydrogen_bonds_accepted": 0, "angle_from_the_leaving_atom": 168}, {"atoms": "Ga2–Br6", "group": "Br", "length_ang": 2.366, "bond_order": 0.88, "charge": -0.38, "hydrogen_bonds_accepted": 0, "angle_from_the_leaving_atom": 84}]}, {"point": "the products' complex", "molecules": "GaH₃O₃Br⁻ + NH₄⁺ + 3 H₂O", "free_energy_at_25_C_kJ_per_mol": {"ωB97M-V": -30.7, "PBE0-D3(BJ)": -34.5, "r²SCAN-D4": -32.7, "LC-ωPBE-D3(BJ)": -27.9, "ωB97M-V in C-PCM": -46.8}, "energy_without_thermal_terms_by_ωB97M-V_kJ_per_mol": -94.6, "centre": "Ga2", "centre's_charge": 1.16, "centre's_neighbours": [{"atoms": "Ga2–N5", "group": "NH₄, which leaves", "length_ang": 3.833, "bond_order": 0, "charge": -0.62, "hydrogen_bonds_accepted": 0}, {"atoms": "Ga2–O1", "group": "OH", "length_ang": 1.862, "bond_order": 0.62, "charge": -0.89, "hydrogen_bonds_accepted": 1}, {"atoms": "Ga2–O3", "group": "OH", "length_ang": 1.86, "bond_order": 0.63, "charge": -0.9, "hydrogen_bonds_accepted": 1}, {"atoms": "Ga2–O4", "group": "OH", "length_ang": 1.858, "bond_order": 0.63, "charge": -0.9, "hydrogen_bonds_accepted": 1}, {"atoms": "Ga2–Br6", "group": "Br", "length_ang": 2.396, "bond_order": 0.84, "charge": -0.42, "hydrogen_bonds_accepted": 0}]}], "barrier": {"at_25_C_kJ_per_mol": {"ωB97M-V": 39.6, "PBE0-D3(BJ)": 42.5, "r²SCAN-D4": 36.7, "LC-ωPBE-D3(BJ)": 43.8, "ωB97M-V in C-PCM": 34.3}, "range_over_the_methods_kJ_per_mol": 9.5, "that_range_as_percent_of_ωB97M-V's_barrier": 24, "by_ωB97M-V_it_runs": "from intermediate 1 to saddle 2", "its_parts_by_ωB97M-V_kJ_per_mol": {"energy_in_a_vacuum": 15.9, "the_continuum": 31.4, "zero_point_energy": -7.1, "thermal_enthalpy": -0.5, "minus_T_times_entropy": 0.0}, "the_same_rise_by_the_structures'_B3LYP-D4_kJ_per_mol": 46.7}, "rates": [{"celsius": 25, "barrier_by_ωB97M-V_kJ_per_mol": 39.6, "log10_of_the_rate_per_second_with_1_mol_per_L_of_etchant_with_its_parts_together": {"ωB97M-V": 5.8, "PBE0-D3(BJ)": 5.4, "r²SCAN-D4": 6.4, "LC-ωPBE-D3(BJ)": 5.1, "ωB97M-V in C-PCM": 6.8}}, {"celsius": 80, "barrier_by_ωB97M-V_kJ_per_mol": 39.9, "log10_of_the_rate_per_second_with_1_mol_per_L_of_etchant_with_its_parts_together": {"ωB97M-V": 7.0, "PBE0-D3(BJ)": 6.6, "r²SCAN-D4": 7.4, "LC-ωPBE-D3(BJ)": 6.4, "ωB97M-V in C-PCM": 7.8}}], "net_reaction": {"about": "That bond's reaction with the neutral reagent, between separate molecules in the continuum with no explicit water, each at 1 mol/L but for water, which is pure. The form of [NH2][Ga]([OH])([OH])<-[OH2] that is used has NH₃(Ga) and OH(Ga) in place of the named form's NH₂(Ga) and OH₂(Ga), since none was found that is clearly lower by ωB97M-V. Against eight measured equilibria, ωB97M-V's net reactions are 28 kJ/mol (109%) too favourable for the four in which HF replaces a borate's OH, and 6 (47%) off on average for the rest.", "smiles": "Br + [NH2][Ga]([OH])([OH])<-[OH2] >> N + [OH][Ga]([OH])(<-[OH2])[Br]", "free_energy_at_25_C_kJ_per_mol": {"ωB97M-V": -32.7, "PBE0-D3(BJ)": -34.4, "r²SCAN-D4": -31.4, "LC-ωPBE-D3(BJ)": -26.1, "CCSD(T)": -29.7, "ωB97M-V in C-PCM": -31.9}, "energy_without_thermal_terms_by_ωB97M-V_kJ_per_mol": -38.1}, "starts_in_the_search": 10586, "series": ["Ga(OH)₂(H₂O) bound to an element of group V, in which what changes is the group that leaves", "M(OH)₂(H₂O)–NH₂, in which what changes is the element M", "Ga(OH)₂(H₂O)–NH₂ with each etchant"], "structures_ang": {"the separate cluster": ["N -1.009 0.330 1.095", "Ga 0.373 -0.023 -0.336", "O 0.257 -1.812 -0.792", "O -0.131 1.220 -1.605", "O 2.028 0.350 0.393", "H -0.993 1.308 1.403", "H -1.960 0.133 0.764", "H -0.557 -2.003 -1.281", "H 0.431 1.177 -2.392", "H -0.851 -0.251 1.925", "H 2.411 -0.427 0.827"], "the reactants' complex": ["O 1.121 -2.337 -2.008", "Ga 0.902 -0.943 -0.848", "O 1.882 0.600 -1.045", "O -0.984 -0.567 -0.944", "N 1.184 -1.456 1.048", "Br -0.301 0.862 3.112", "O 0.555 2.559 0.331", "O -2.205 -1.122 1.290", "O -1.547 1.943 -1.252", "H 2.056 -2.563 -2.129", "H 2.001 0.848 -1.974", "H -1.503 -0.811 -0.108", "H -1.211 0.408 -1.136", "H 0.706 -2.335 1.279", "H 0.829 -0.734 1.704", "H 2.180 -1.592 1.249", "H 0.317 2.119 1.176", "H 1.117 1.894 -0.142", "H -3.140 -0.865 1.301", "H -1.760 -0.508 1.922", "H -0.814 2.306 -0.683", "H -1.384 2.293 -2.141"], "saddle 1": ["O 0.068 1.449 1.337", "Ga 0.106 1.173 -0.491", "O -0.367 -0.633 -1.027", "O -0.023 2.391 -1.855", "N 2.098 0.803 -0.612", "Br -2.847 1.841 -0.180", "O -2.907 -1.105 -1.544", "O 1.296 -0.620 2.540", "O 0.649 -2.373 0.597", "H -0.843 1.640 1.611", "H -1.328 -0.861 -1.224", "H -0.935 2.720 -1.895", "H 2.380 0.520 -1.556", "H 2.385 0.055 0.027", "H 2.648 1.632 -0.370", "H 1.464 -2.759 0.240", "H 0.891 -0.810 3.399", "H -3.209 -0.266 -1.125", "H 0.804 0.168 2.180", "H 0.012 -1.355 -0.416", "H -3.279 -1.812 -0.992", "H 0.936 -1.797 1.357"], "intermediate 1": ["O -1.375 -0.683 0.964", "Ga 0.361 -1.245 1.279", "O 0.972 -2.124 -0.223", "O 0.395 -0.465 -2.329", "N 1.454 0.406 1.501", "Br 0.562 -2.493 3.282", "O -1.410 2.090 0.554", "O -2.293 -0.651 -1.603", "O 0.951 1.813 -0.979", "H -2.016 -1.021 1.606", "H 1.890 -2.423 -0.131", "H -1.466 1.131 0.766", "H 0.785 1.025 -1.565", "H 1.132 0.977 2.289", "H 1.395 0.990 0.643", "H -0.584 -0.491 -2.226", "H -0.618 2.142 -0.020", "H 2.442 0.188 1.665", "H -2.012 -0.678 -0.653", "H -2.770 0.188 -1.696", "H 0.702 -1.100 -1.635", "H 1.503 2.423 -1.491"], "saddle 2": ["O 1.360 0.102 1.097", "Ga 0.935 -0.713 -0.504", "O -0.262 0.081 -1.658", "O -0.223 -2.170 0.133", "N 2.168 1.757 -1.744", "Br 2.753 -1.844 -1.511", "O -2.750 0.521 -0.752", "O -2.222 -1.174 1.313", "O -0.662 0.460 2.842", "H 1.931 0.875 0.982", "H 0.220 0.875 -1.957", "H 0.204 -2.823 0.711", "H -2.545 -0.562 0.602", "H 2.598 1.500 -2.636", "H 2.923 1.755 -1.053", "H 1.867 2.730 -1.834", "H -3.367 0.191 -1.423", "H -1.842 0.389 -1.142", "H -1.068 -1.815 0.639", "H -1.760 -0.582 1.960", "H 0.124 0.354 2.240", "H -0.382 0.095 3.695"], "the products' complex": ["O 1.449 1.799 -0.917", "Ga 0.002 1.190 -1.917", "O 0.204 -0.645 -2.146", "O -1.558 1.506 -0.957", "N 0.685 -1.882 0.272", "Br -0.078 2.301 -4.038", "O -1.282 0.747 1.641", "O -1.905 -1.894 1.504", "O 1.519 0.577 1.453", "H 2.284 1.739 -1.405", "H -0.519 -1.035 -2.661", "H 1.172 -1.145 0.819", "H -1.836 2.433 -1.004", "H -0.225 -2.083 0.736", "H 1.257 -2.729 0.224", "H 0.502 -1.497 -0.693", "H -0.305 0.721 1.733", "H -1.418 1.052 0.705", "H -1.986 -2.249 2.402", "H -1.754 -0.918 1.623", "H 2.209 0.932 2.033", "H 1.584 1.080 0.591"]}, "run_times": ["search by a learned potential (OrbMol-v2) plus a model of solvation, 9 runs (11 to 22 atoms): 32 to 1,050 s each on 16 vCPUs (AMD EPYC, Intel Xeon).", "convergence of saddles, with the descents to their ends, by B3LYP-D4 in C-PCM water, in PySCF, 2 runs (22 atoms): 525 to 581 s each on 8 vCPUs (AMD EPYC).", "relaxation of the lowest candidates by B3LYP-D4 in C-PCM water, in PySCF, 3 runs (22 atoms): 333 to 368 s each on 8 vCPUs (AMD EPYC).", "vibrations by B3LYP-D4 in C-PCM water, in PySCF, 5 runs (22 atoms): 494 to 873 s each on 16 vCPUs (AMD EPYC, Intel Xeon).", "def2-TZVPD single points in PySCF, in four functionals in SMD water, and in ωB97M-V also in C-PCM and a vacuum, 10 runs (2 to 22 atoms): 14 to 780 s each on 4 vCPUs (AMD EPYC, Intel Xeon).", "relaxation of the lowest candidates by B3LYP-D4 in C-PCM water, in PySCF, 5 runs (2 to 11 atoms): 16 to 157 s each on 4 vCPUs (AMD EPYC, Intel Xeon).", "vibrations by B3LYP-D4 in C-PCM water, in PySCF, 5 runs (2 to 11 atoms): 7 to 268 s each on 4 vCPUs (AMD EPYC, Intel Xeon).", "search by a learned potential (OrbMol-v2) plus a model of solvation, 3 runs (2 to 9 atoms): 14 to 193 s each on 4 vCPUs (AMD EPYC)."]}